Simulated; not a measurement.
{"formula": "VRuAu", "space_group": "P4/nmm", "property": "Bader charges", "method": {"name": "r²SCAN, with Bader's analysis of the density", "program": "our DFT code", "known_error": "In our tests on over 100 crystals, our DFT code's and VASP's mean charges of an element differed by 0.01 e in the median, and by about 0.3 e at most, in perchlorates, where our DFT code's match a calculation with all the electrons."}, "notes": ["A Bader charge is not an oxidation state: in a salt it's usually smaller, and in an alloy it also counts how the atoms share the space.", "Our own script averages the atoms' charges, and gives any maximum of the density on a bond between two like atoms of a non-metal or metalloid to those atoms.", "Electrons between the atoms, as in an electride, count as an atom's unless the density has a maximum there.", "The values leave out spin–orbit coupling."], "values": {"mean_charges_e": {"V": 0.82, "Ru": -0.62, "Au": -0.2}, "mean_basin_volumes_Å3": {"V": 9.9, "Ru": 16.6, "Au": 18.1}}, "structure": {"origin_choice": 2, "cell": {"a": 2.955, "c": 10.193}, "sites": [["V", "2c", 0.25, 0.25, 0.0757], ["Ru", "2c", 0.25, 0.25, 0.7954], ["Au", "2c", 0.25, 0.25, 0.4018]], "relaxed_in": "r²SCAN", "starting_structure": "a calculated one from the Alexandria database"}, "ground_state": {"method": "r²SCAN", "program": "our DFT code", "energy_above_hull_meV_per_atom": 76, "magnetic_order": "none"}, "run_times": {"this_property": ["Our DFT code, r²SCAN single point with Bader charges (6 atoms, 972 k-points): 22 s on 4 vCPUs (AMD EPYC)."]}}